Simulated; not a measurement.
{"property": "capture of carriers at a defect's level", "host": "hafnon, HfSiO₄", "formula": "HfSiO4", "space_group": "I4_1/amd", "defect": "N on a site of O", "symbol": "N_O", "level": "(+1/0)", "series": ["Capture at the levels of N_O in hafnon, HfSiO₄", "Capture at the (+1/0) level of N_O in hafnon, HfSiO₄, alone and with a neighbouring defect", "Capture at the (+1/0) level of defects on a site of O in hafnon, HfSiO₄", "Capture at the (+1/0) level of N on an anion's site, in several hosts"], "method": "Every value is calculated by DFT, and not measured, in our plane-wave PAW DFT code. Each is under its method's name: the screened hybrid HSE06; DD-r²SCAN, which is r²SCAN with a share of 1/ε∞ = 0.269 of unscreened exact exchange; the middle-range hybrid HISS; or plain r²SCAN, whose gap is too narrow. The cell has 180 sites, on r²SCAN's lattice, with one mean-value k-point and smooth cutoffs centred on 510 eV (HSE06 and HISS) and 540 eV (DD-r²SCAN and r²SCAN). Each charge's start came from a search of many sites, shapes and spins in r²SCAN and HSE06, on an earlier build. HSE06 relaxed those starts. To find two states that a downhill path joins, one charge's structure is then given the other charge and relaxed. Each method relaxed both states at those spins, and followed each along the line through the minima, with closed shells kept unpolarised. Lower electronic states were searched for at both minima's structures, and not at the other points. The points take a looser SCF tolerance than the default, which moved a test's energy by under 0.2 meV. Where the carrier leaves its orbital on the defect, the difference of the two curves is extended as a straight line. Levels have Kumagai and Oba's correction (Phys. Rev. B 89, 195205), and count from that method's own band edges. The ions beyond the cell are added, as a second vibration that a point charge displaces, to the relaxation energies, Huang–Rhys factors, light, barriers and cross-sections. Cross-sections follow Alkauskas, Yan and Van de Walle (Phys. Rev. B 90, 075202), on each method's anharmonic curves. All take HSE06's electron–phonon coupling with the bands within 26 meV of the edge, uncorrected for the cell's charge, and a point charge's Sommerfeld factor at HSE06's harmonic mean mass. That analysis is by our own code. There is no spin–orbit coupling, dispersion term, vibrational entropy or narrowing of the gap by vibrations.", "lab_check": {"result": "This kind missed most of the marks that were set before it was compared with measurements. Only its levels passed. The figures are HSE06's, mostly for Si, Ge and GaN, and no gate oxide or silicon nitride was checked.", "levels": "Passed in HSE06 and DD-r²SCAN, and missed in the other two. 55 of 57 were found, and missed by 0.13 eV on average (10% of the gap), and by up to 0.67. DD-r²SCAN's missed by 0.13, HISS's by 0.18 and r²SCAN's by 0.28. Differences within a host missed by 0.14 eV, which is 90% of their mean size, though those over 0.2 eV had the right sign in 93% of pairs. The only three in oxides (Ga₂O₃ and ZnO) were all about 0.4 eV too shallow (34 to 71% of their depth). HSE06's gaps of GaN and AlN are 8% too narrow, and the other hybrids' 5 to 16% too wide. Oxides' gaps may be further off.", "relaxation_energies": "Missed. 20 were too large by 0.17 eV on average (53% of the measured mean), as an offset and not a factor, and the other hybrids' were larger still. In GaN about 0.07 eV of that comes from how the measured ones are defined. Changes within a host were good to 28%, and those over 0.1 eV had the right sign in 96% of pairs. Ten phonon energies were 37% too low, largely as they leave out the ions beyond the cell.", "light": "Missed. All 16 energies were too low, by 0.45 eV on average (17%; DD-r²SCAN's missed by 12% and HISS's by 11%) and by up to 1.3 in ZnO, though changes over 0.2 eV within a host all had the right sign. Ten widths in GaN were within 11% on average, but their order was unreliable.", "cross_sections": "Missed badly. 30 of 44 got a value. The 16 that release under three times their relaxation energy were off by a median factor of 10, and by up to 10⁵. The other 14 were off by a median factor of about 6,000, and by up to 10¹⁰ or more, nearly all too low, as were all 7 at attractive centres.", "barriers": "Missed. The cross-sections' own had a value for only 11, which missed by 0.02 eV on average, or as much as their size. Of the 16 classical barriers on the curves, 8 were under 0.1 eV, and the rest were 0.12 to 2.3 eV. So a high barrier or a small cross-section here doesn't show that the real capture is slow."}, "known_error": "A random sample, of 69 levels of 25 defects, was repeated in HSE06 in a cell about twice as large, at one k-point. In gaps over 2 eV the levels moved by 0.3% of the gap on average, the relaxation energies by 1.5% of their mean and the barriers by 5% of theirs. In narrower gaps those were 1.3%, 7% and 27%, the last mostly in a few cases. Cross-sections typically moved under twofold, but at worst by over 10⁵ (in Ge). By the later, fuller set of those repeats, about one in nine distances between the minima, and one in seven Huang–Rhys factors, moved by 10% or more. Searching 26 crossings in all coordinates changed their barriers by about 20% of their mean, and lowered 5 by over 0.1 eV. In a small cell, VASP's HSE06 repeated 172 sums of the two relaxation energies to 0.3% of their mean in the wider gaps, and to 0.5% in the narrower. In one more it ended in another electronic state, and was 55% higher. A barrier that rests on an extended curve is rough. Searching 61 defects again, with three times the random moves, found a lower state at 7 of their 183 stable charges (4%).", "definitions": "Q is the mass-weighted distance along the straight line from the higher charge's minimum (x = 0) to the lower's (x = 1). A charge's relaxation energy is its energy at the other's structure above its own minimum. Its phonon energy is from the cell's curvature along Q about that minimum, and its Huang–Rhys factor counts the phonons in its relaxation. A barrier on the curves is the least classical energy at which the two states meet, with the carrier at its band's edge. Tunnelling or a crossing off the line can make a real activation energy far lower, and a repulsive centre's field adds to it. Marcus's is (released − λ)²/4λ, for the mean relaxation energy λ, where the two are within twofold. A capture is inverted if it releases more than the final charge's relaxation energy. Light's energies are vertical ones, between the level and that band's edge. They're given where they lie in the gap and both charges keep the carrier on the defect, and don't show that it glows. A width is at half height, for a Gaussian. It takes one vibration along the line for all those in the cell, and so is narrower than they would give wherever soft and stiff ones both take part. A cross-section is for direct capture by many phonons alone, into one final structure, and is the coefficient over √(3kT/m), with the density-of-states mass. It leaves out capture through excited or hydrogen-like states, other vibrations, Auger capture and light, so a real one can be far larger. The carrier is taken to be in its band, though many oxides trap holes by themselves. A host's atom between the sites, with an empty site beside it, has sometimes just swung aside by about 1 Å, with its bonds whole. A small v is a vacancy.", "notes_with_values_in_HSE06_unless_they_name_another_method": ["Some of these results are doubtful; see the notes after them."], "band_gap_eV": {"HSE06": 7.24, "DD-r²SCAN": 8.59, "HISS": 8.21, "r²SCAN": 5.99}, "level_above_valence_band_eV": {"HSE06": 1.4, "DD-r²SCAN": 1.83, "HISS": 1.86, "r²SCAN": 0.36}, "distance_between_the_minima_u½Å": {"HSE06": 5.94, "DD-r²SCAN": 5.95, "HISS": 6.01, "r²SCAN": 5.78}, "longest_move_of_an_atom_Å": {"HSE06": 0.89, "DD-r²SCAN": 0.89, "HISS": 0.9, "r²SCAN": 0.86}, "part_of_each_relaxation_energy_from_ions_beyond_the_cell_eV": 0.31, "states": [{"charge": 1, "net_spin_μB": 0, "structure_in_HSE06": "One N lies 0.51 Å from a 3-fold site of O, with 1 O at 1.51 Å, 1 Si at 1.75 Å and 2 Hf at 2.27 to 2.28 Å.", "relaxation_energy_eV": {"HSE06": 2.07, "DD-r²SCAN": 2.22, "HISS": 2.43, "r²SCAN": 1.25}, "phonon_energy_meV": {"HSE06": 71, "DD-r²SCAN": 70, "HISS": 75, "r²SCAN": 62}, "Huang_Rhys_factor": {"HSE06": 28.0, "DD-r²SCAN": 31.0, "HISS": 31.0, "r²SCAN": 18.0}}, {"charge": 0, "net_spin_μB": 1, "structure_in_HSE06": "One N lies on a 3-fold site of O, with 1 Si at 1.71 Å and 2 Hf at 2.17 to 2.27 Å.", "relaxation_energy_eV": {"HSE06": 4.91, "DD-r²SCAN": 5.33, "HISS": 5.49, "r²SCAN": 4.63}, "phonon_energy_meV": {"HSE06": 35, "DD-r²SCAN": 36, "HISS": 37, "r²SCAN": 35}, "Huang_Rhys_factor": {"HSE06": 130.0, "DD-r²SCAN": 140.0, "HISS": 140.0, "r²SCAN": 130.0}}], "electron_capture": {"reaction": "N_O(+1) + e⁻ → N_O(0)", "centre": "attractive", "energy_released_eV": {"HSE06": 5.84, "DD-r²SCAN": 6.76, "HISS": 6.34, "r²SCAN": 5.63}, "barrier_rests_on_an_extended_curve_in": "HSE06, DD-r²SCAN, HISS and r²SCAN", "barrier_on_the_curves_eV": {"HSE06": "0.1 to 0.2, by where the extension begins", "HISS": "0.0 to 0.2, by where the extension begins"}, "emitted_light_eV": {"HSE06": 0.93, "DD-r²SCAN": 1.43, "HISS": 0.86, "r²SCAN": 1.01}, "its_width_at_0_K_eV": {"DD-r²SCAN": 0.86}, "doubts_on_the_cross_section": "In DD-r²SCAN and r²SCAN the curves cross close to the minimum at which the coupling was taken, where a coupling that is linear in the move vanishes, so the cross-section may be off tenfold or more, mostly by being too small. The coupling was taken at a minimum beyond the stretch over which the curves follow one orbital, so it may be another orbital's. An attractive centre often captures much faster through its hydrogen-like states.", "direct_multiphonon_cross_section_at_300_K_cm²": {"DD-r²SCAN": 2.9e-16, "r²SCAN": 2.6e-15}, "in_HSE06": {"coupling_eV_per_u½Å": 0.057, "coupling_taken_at": "N_O(+1)", "Sommerfeld_factor_at_300_K": 23.0}}, "hole_capture": {"reaction": "N_O(0) + h⁺ → N_O(+1)", "centre": "neutral", "energy_released_eV": {"HSE06": 1.4, "DD-r²SCAN": 1.83, "HISS": 1.86, "r²SCAN": 0.36}, "absorbed_light_that_frees_the_carrier_eV": {"HSE06": 6.31, "DD-r²SCAN": 7.16, "HISS": 7.35, "r²SCAN": 4.99}, "doubts_on_the_cross_section": "The coupling along the line is very weak, as it is where symmetry forbids it, so other vibrations, or a band just past the edge, may carry the capture. The coupling was taken at a minimum beyond the stretch over which the curves follow one orbital, so it may be another orbital's.", "direct_multiphonon_cross_section_at_300_K_cm²": {"HSE06": 1.5e-20, "DD-r²SCAN": 3.8e-17, "HISS": 7.2e-19, "r²SCAN": "under 1e-24"}, "its_range_among_the_hybrids_in_decades": 3.4, "in_HSE06": {"coupling_eV_per_u½Å": 0.0013, "coupling_taken_at": "N_O(+1)", "Sommerfeld_factor_at_300_K": 1.0, "coefficient_at_300_K_cm³_per_s": 9.1e-14, "cross_section_cm²": {"150 K": 4.1e-24, "450 K": 2.7e-19}, "its_activation_energy_near_300_K_eV": 0.23}}, "agreement_between_methods": {"the_level_lies": {"in the gap's lower half": "HSE06, DD-r²SCAN, HISS and r²SCAN"}, "the_lower_barrier_on_the_curves_is": {"the hole's": "DD-r²SCAN", "the electron's": "r²SCAN"}, "the_electron's_capture_is": {"inverted": "HSE06, DD-r²SCAN, HISS and r²SCAN"}, "the_hole's_capture_is": {"not inverted": "HSE06, DD-r²SCAN, HISS and r²SCAN"}, "range_of_λ_among_the_hybrids_as_percent_of_its_mean": 13}, "atoms_in_HSE06": {"orbital_that_takes_the_carrier": "By Löwdin's projections at x = 0.5 and one k-point, which can make like atoms differ, it has 60% on N1 (mostly p) and 20% on O1 (mostly p), and 1% on the half of the atoms that is furthest from the defect.", "bonds_and_near_distances_that_change_most_Å_from_+1_to_0": ["O1–N1 1.507 → 2.816", "Hf3–O1 3.208 → 2.278", "Hf4–O5 2.475 → 2.124", "Hf2–N1 2.284 → 2.166", "Hf3–O5 2.145 → 2.260", "Hf1–O6 2.169 → 2.260"], "columns": "atom | place at x = 0, in Å from the defect's middle | move to x = 1, in Å | moments at x = 0 and 1, in μB | Bader charges likewise", "nearest_atoms": ["N1 | 0.00 0.00 0.00 | -0.48 0.13 -0.09 | 0.00 0.74 | -1.14 -1.45", "O1 | 1.13 -0.61 0.78 | 0.45 -0.47 0.60 | 0.00 0.02 | -1.12 -1.53", "Si1 | -0.40 -1.22 -1.20 | -0.09 0.05 -0.01 | 0.00 0.06 | 3.27 3.27", "Hf1 | -0.63 -1.13 1.86 | 0.15 0.05 -0.04 | 0.00 0.01 | 2.79 2.82", "Hf2 | -0.44 2.21 0.35 | -0.04 0.04 -0.01 | 0.00 0.03 | 2.83 2.82", "O2 | -0.56 -2.40 -0.11 | 0.07 0.04 0.00 | 0.00 0.01 | -1.54 -1.54", "O3 | -0.53 0.98 2.25 | 0.04 0.02 0.01 | 0.00 0.01 | -1.54 -1.54", "O4 | 0.76 -1.23 -2.32 | -0.03 0.09 0.05 | 0.00 0.01 | -1.54 -1.54", "O5 | 3.66 -1.06 1.45 | 0.35 -0.03 -0.05 | 0.00 0.00 | -1.56 -1.54", "O6 | -1.70 -1.10 3.74 | 0.01 0.01 -0.01 | 0.00 0.00 | -1.54 -1.54", "Hf3 | 2.87 -1.07 3.44 | -0.06 -0.01 -0.13 | 0.00 0.00 | 2.85 2.85", "Hf4 | 6.11 -1.09 1.80 | -0.02 -0.01 0.01 | 0.00 0.00 | 2.85 2.85"]}, "curves_in_HSE06": {"columns": "x | Q in u½Å | the cell's energy in eV above its own minimum, of N_O(+1) | of N_O(0). Brackets mark a point that the curve leaves out, as one charge's electrons are changing their state there or before it, and a dash one that wasn't obtained.", "points": ["-0.27 | -1.62 | 2.674 | –", "-0.22 | -1.30 | 1.456 | –", "-0.16 | -0.94 | 0.627 | (5.971)", "-0.12 | -0.70 | 0.311 | (5.576)", "0.00 | 0.00 | 0.000 | (4.601)", "0.12 | 0.74 | 0.186 | 3.330", "0.25 | 1.48 | 0.554 | 2.265", "0.38 | 2.23 | 0.940 | 1.513", "0.50 | 2.97 | 1.266 | 0.976", "0.62 | 3.71 | 1.499 | 0.573", "0.75 | 4.45 | 1.632 | 0.271", "0.88 | 5.20 | 1.695 | 0.073", "1.00 | 5.94 | 1.768 | 0.000", "1.18 | 6.99 | 2.055 | 0.183", "1.31 | 7.79 | 2.557 | 0.644", "1.44 | 8.56 | 3.384 | 1.448", "1.56 | 9.27 | 4.599 | 2.655"]}, "host_crystal": {"primitive_cell_Å": ["3.2906 3.2906 2.9854", "-3.2906 -3.2906 2.9854", "3.2906 -3.2906 -2.9854"], "supercell_matrix": [[3, 1, 1], [-1, 0, 2], [-2, -3, -2]], "nearest_image_Å": 13.7, "means_over_directions_in_r²SCAN": {"optical_permittivity": 3.72, "static_permittivity": 11.6, "mean_longitudinal_optical_phonon_meV": 95}, "masses_of_one_band_and_valley_in_HSE06": {"electron": {"density_of_states": 6.1, "harmonic_mean": 2.6}, "hole": {"density_of_states": 3.6, "harmonic_mean": 2.3}}}, "notes_on_the_results": {"notes_with_values_in_HSE06_unless_they_name_another_method": ["N_O(+1) is never the lowest charge (a negative U), by at least 0.11 eV: +4 and 0 are equal at 1.51 eV from the valence band's edge.", "The search for starts, in HSE06 or r²SCAN, met a state well under its own lowest N_O(+1), at this charge or another, in which the host had rearranged further or another defect had formed. That state wasn't taken as a start.", "In the search for starts N_O(+1) had another spin within 0.1 eV, so its spin is undecided.", "In r²SCAN the search's lowest N_O(+1) had a net spin of 2 μB, but that method's values here are at HSE06's spin.", "At the other charge's structure N_O(+1) has a lower electronic state than the one whose values are given: by 0.73 eV in HSE06 (net spin 2 μB), 1.05 eV in DD-r²SCAN (net spin 2 μB), 0.99 eV in HISS (net spin 2 μB) and 0.56 eV in r²SCAN (net spin 2 μB).", "In HSE06 and HISS the carrier changes its orbital on the defect between the minima. The curves keep to one orbital, so barriers beyond that change are less sure.", "In HSE06, DD-r²SCAN, HISS and r²SCAN an atom moves by over 0.6 Å, so one straight vibration describes the change only roughly."]}, "run_times": ["HSE06 relaxation and search for lower electronic states in our DFT code, 3 runs (180 atoms): 35 to 43 s each on one H100.", "HSE06 in our DFT code: both charges' relaxations, the points of both curves, and the searches for lower electronic states (180 atoms): 330 s on one H100.", "HSE06 relaxation of the perfect supercell, and band edges in the primitive cell, in our DFT code (180 atoms): 23 s on one H200.", "HSE06 electron–phonon couplings with the band edges in our DFT code (180 atoms): 122 s on one H100.", "DD-r²SCAN in our DFT code: both charges' relaxations, the points of both curves, and the searches for lower electronic states (180 atoms): 480 s on one H100.", "DD-r²SCAN relaxation of the perfect supercell, and band edges in the primitive cell, in our DFT code (180 atoms): 21 s on one H200.", "HISS in our DFT code: both charges' relaxations, the points of both curves, and the searches for lower electronic states (180 atoms): 408 s on one H100.", "HISS relaxation of the perfect supercell, and band edges in the primitive cell, in our DFT code (180 atoms): 57 s on one H200.", "r²SCAN in our DFT code: both charges' relaxations, the points of both curves, and the searches for lower electronic states (180 atoms): 1,730 s on 32 vCPUs (AMD EPYC 9755).", "r²SCAN relaxation of the perfect supercell, and band edges in the primitive cell, in our DFT code (180 atoms): 29 s on 32 vCPUs (AMD EPYC)."]}